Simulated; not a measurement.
{"formula": "Sr2OSe", "space_group": "P4/nmm", "property": "spin–orbit splittings at the band edges", "method": {"name": "r²SCAN with spin–orbit coupling", "program": "dft", "known_error": "In our tests on 11 semiconductors with no atom heavier than tellurium, r²SCAN's split-off energies were typically 5% under the measured ones (in Carrier and Wei, arXiv:cond-mat/0403409), while its gaps are usually too narrow, and its spin splittings have had only one test against measurement (Sakano et al., arXiv:1205.3005)."}, "notes": ["The bands, and so the gap, were made self-consistent with spin–orbit coupling, with no atom moved.", "The crystal has an inversion, which with time reversal keeps every level twofold, so no band's spins are split.", "The remaining notes are on the crystal's structure and ground state.", "The gap in r²SCAN+rVV10 is typically 20 to 30% too narrow, by our tests."], "values": {"r²SCAN_gap_without_the_coupling_eV": 2.87, "r²SCAN_gap_with_the_coupling_eV": 2.81, "valence_top_at": "Γ", "conduction_bottom_at": "Γ", "valence_spin_splitting_meV": 0, "valence_spin_splitting_coefficient_α_eV_Å": 0, "conduction_spin_splitting_meV": 0, "conduction_spin_splitting_coefficient_α_eV_Å": 0}, "structure": {"origin_choice": 2, "cell": {"a": 4.622, "c": 9.151}, "sites": [["Sr", "2a", 0.75, 0.25, 0], ["Sr", "2c", 0.25, 0.25, 0.3432], ["O", "2c", 0.25, 0.25, 0.0884], ["Se", "2c", 0.25, 0.25, 0.6902]], "relaxed_in": "r²SCAN+rVV10", "starting_structure": "a calculated one from the Alexandria database"}, "ground_state": {"method": "r²SCAN+rVV10", "program": "dft", "energy_above_hull_meV_per_atom": 71, "magnetic_order": "none"}, "notes_on_the_results": {"notes": ["Without the coupling, neither edge is a threefold level that lies clear of the other bands, so no split-off energy is given."]}, "run_times": {"this_property": ["r²SCAN single point, 2 runs (8 atoms): 9 s (75 k-points) and 15 s (192 k-points) on 4 vCPUs (AMD EPYC).", "r²SCAN single point with band energies, 2 runs (8 atoms, 75 k-points): 8 s (bands at 10 k-points) and 12 s (bands at 59 k-points) on 4 vCPUs (AMD EPYC).", "r²SCAN+SOC single point with band energies (8 atoms, 75 k-points, with a search for the band edges over many further k-points): 10 s on 16 vCPUs (AMD EPYC).", "Together these used 5.6 vCPU-minutes."]}}